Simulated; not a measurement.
{"formula": "K3BeF5", "space_group": "I4/mcm", "property": "large polarons", "method": {"name": "r²SCAN, by Fröhlich's model and Feynman's solution of it, from the band masses, the Born charges and the vibrations at Γ", "program": "dft", "known_error": "In our tests on six simple semiconductors and halides, the electrons' coupling lay within 20% of the value that follows from measurements in five (listed by Devreese, arXiv:cond-mat/0004497) and was half of it in CuCl (whose measured phonon we took from memory), and holes, edges of d or f bands and compounds of Pb, Bi or Po weren't tested."}, "notes": ["Masses are in electron masses, at the polar phonons' energy from each band edge, and α is the Fröhlich coupling. The model leaves out short-range forces, which can trap a carrier whatever its α.", "Here k is in the reciprocal vectors of the cell that is given.", "The remaining notes are on the crystal's structure and ground state.", "A measured crystal that otherwise matches it is reported with a distortion to a lower symmetry, which the calculated one lacks.", "The gap of a halide in r²SCAN is typically 25 to 35% too narrow, by our tests."], "structure": {"cell": {"a": 7.08, "c": 10.74}, "sites": [["K", "4a", 0, 0, 0.25], ["K", "8h", 0.1783, 0.6783, 0], ["Be", "4b", 0, 0.5, 0.25], ["F", "4c", 0, 0, 0], ["F", "16l", 0.1249, 0.6249, 0.3355]], "relaxed_in": "r²SCAN", "starting_structure": "a measured one from the Crystallography Open Database"}, "values": {"electron_frohlich_coupling": 5.13, "electron_polaron_binding_meV": 215, "electron_polaron_mass_m_e": 2.3, "hole_frohlich_coupling": null, "hole_polaron_binding_meV": null, "hole_polaron_mass_m_e": null, "mean_longitudinal_polar_phonon_meV": 39}, "ground_state": {"method": "r²SCAN", "program": "dft", "energy_above_hull_meV_per_atom": 0, "magnetic_order": "none"}, "notes_on_the_results": {"notes": ["ε∞ is 1.95 and ε₀ is 6.24, and 1/ε∞ − 1/ε₀, as a mean over directions, is 0.353. The longitudinal polar modes that screen most lie between 24 and 108 meV. One mean stands for them only roughly.", "Electrons, at Γ: the conductivity mass is 0.56, and α uses ⟨√m⟩² = 0.56. Summed over the polar modes, α is 5.13, and with a mean phonon of 39 meV the length √(ħ/2mω) is 13.3 Å. The polaron is bound by 215 meV, and its mass is 2.3.", "Holes, at Γ: the conductivity mass is 5.7, and α uses ⟨√m⟩² = 8.2, over 3 bands. Summed over the polar modes, α is 19.51, and with a mean phonon of 39 meV the length √(ħ/2mω) is 3.5 Å. The polaron is bound by 1690 meV, and its mass is 50000. With the band's anisotropy, the coupling is taken to add to the polaron's mass as α = 26.28 would in a round band. The bands' mixing, which is left out, would make the polaron heavier. By direction and band, the masses run from about 1.6 to 33 or more, so one mass stands for them only roughly. The polaron's binding and mass are unsure, since so strongly coupled a carrier may well trap itself and hop, which a large polaron's model doesn't describe. None of these numbers for the holes counts as a value, since in r²SCAN another valley at the zone-boundary point k = (0.5, 0.5, 0), or a flat stretch of the band, lies within 0.05 eV of their edge, and the model leaves that out.", "The remaining notes are on the crystal's structure and ground state.", "The crystal's relaxation began in space group P4/ncc with 36 atoms in the primitive cell, and ended within 0.03 Å of the higher symmetry of space group I4/mcm."]}, "run_times": {"this_property": ["r²SCAN DFPT Γ-point phonons, permittivity and Born charges with their ground state (18 atoms, 75 k-points, further k-points of its own for the field's response): 27 s on 16 vCPUs (AMD EPYC).", "r²SCAN single point with band energies (18 atoms, 75 k-points, bands at 49 k-points): 6 s on 16 vCPUs (AMD EPYC).", "r²SCAN single point with band energies, 2 runs (18 atoms, 75 k-points, bands at 17 k-points): 11 to 14 s each on 4 vCPUs (AMD EPYC).", "Together these used 10 vCPU-minutes."]}}